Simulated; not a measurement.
{"formula": "BaSrVS4", "space_group": "P2_1/m", "property": "magnetic ground state among collinear orders", "method": {"name": "r²SCAN+rVV10", "program": "dft", "known_error": "On insulators without a U in our tests, it told rightly whether a magnet has a net moment or is an antiferromagnet in 124 of 135, missed measured ordered moments by 0.4 μB on average, and gave an order to 9 of 22 that really have none. Its competing phases and elements may have used one too. Put on one zero, their energies agreed within 0.13 meV per atom in nine of ten, but about one magnetic run in fifty ended in another state."}, "notes": ["The moments are spins alone, and a site's is that within a sphere whose radius is about 0.4 of its atom's shortest bond."], "caution": "Some of these results are doubtful; see the notes after them.", "structure": {"cell": {"a": 6.709, "b": 6.574, "c": 8.678, "beta": 108.63}, "sites": [["Ba", "2e", 0.213, 0.25, 0.4254], ["Sr", "2e", 0.2781, 0.25, 0.9527], ["V", "2e", 0.7135, 0.25, 0.8028], ["S", "2e", 0.8899, 0.25, 0.0634], ["S", "2e", 0.9149, 0.25, 0.6432], ["S", "4f", 0.5073, 0.0054, 0.2546]], "relaxed_in": "r²SCAN+rVV10", "starting_structure": "a calculated one from the Alexandria database"}, "values": {"magnetic_order": "ferromagnetic", "kind_of_order_is_decided_in_this_method": false, "net_moment_μB_per_formula_unit": 1.0, "magnetisation_T": 0.064, "site_moments_μB": {"V": 0.85}, "list_of_orders_from_another_structure_or_filling": [{"order": "spins opposed in half of the V–V pairs at 5.27 Å, half at 6.13 Å, half at 6.20 Å and none at 6.73 Å", "energy_meV_per_magnetic_atom": -9.5}, {"order": "spins opposed in half of the V–V pairs at 5.27 Å, half at 6.13 Å, half at 6.20 Å and all at 6.73 Å", "energy_meV_per_magnetic_atom": -6.5}, {"order": "parallel spins", "energy_meV_per_magnetic_atom": 0}, {"order": "spins opposed in none of the V–V pairs at 5.27 Å, none at 6.13 Å, all at 6.20 Å and none at 6.73 Å", "energy_meV_per_magnetic_atom": 0.6}, {"order": "spins opposed in all of the V–V pairs at 5.27 Å, all at 6.13 Å, none at 6.20 Å and none at 6.73 Å", "energy_meV_per_magnetic_atom": 2.5}]}, "ground_state": {"method": "r²SCAN+rVV10", "program": "dft", "energy_above_hull_meV_per_atom": 41}, "notes_on_the_results": {"notes": ["By their coarse meshes of k-points, the list's energies can be several meV off.", "The runs in the list of orders had another structure, spin state or filling of the orbitals than the ground state, so their energies don't measure the coupling of its spins.", "The magnetic order is undecided, since an order that lay near or below parallel spins in rougher runs has no final run on this structure. The values are for the lowest that has one.", "This is the lowest state found from 11 collinear starts. The list's distances and energies, per V, are from rougher runs with fewer k-points, on the structure to which parallel spins first relaxed. With the two compared states relaxed and with the full k-points, the best other state (spins opposed in all of the pairs at 5.27 Å, all at 6.13 Å, all at 6.20 Å and none at 6.73 Å) lies 6.6 meV per V higher. The list leaves out further states, from +1.6 up.", "Parallel spins gain 29 meV per V by a distortion that changes the crystal's symmetry, to which an opposed order led.", "A distortion to a lower symmetry strains the crystal by up to 0.5% and shifts atoms by up to 0.03 Å, which is averaged out in the structure that is given.", "Another order, which lay 6.5 meV per V below parallel spins in the rougher runs, has no final run on this state's structure. So their lead may be smaller.", "Calculated moments can open a gap as narrow as this crystal's in one that is really a metal, as r²SCAN's do in TaSe₂, though a real gap may also be wider."]}}